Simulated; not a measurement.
{"formula": "LaYCu2O2S2", "space_group": "P4mm", "property": "Seebeck coefficient against doping and temperature", "of": {"carriers": "electrons"}, "method": {"name": "Boltzmann equation at a constant relaxation time, on HSE06's bands with spin–orbit coupling", "program": "The DFT code and BoltzTraP2 26.3.1", "known_error": "In our only tests with gaps over 1 eV in r²SCAN, on three oxides and TiCoSb, whose gaps reach 2.2 eV, it fell short of all 14 measured coefficients, typically by a third. Our tests had bands that were fitted to HSE06's levels at fewer k-points. Our checks add no k-points between the lines that a note describes, so a value can occasionally be off by several times what they show, above all where many bands cross near an edge, as in a supercell."}, "notes": ["Each mass is that of one parabolic band with as many electrons and the same conductivity or Seebeck coefficient.", "The values without an axis are for grains of all orientations side by side.", "While one sign of carrier conducts, the coefficient depends on how the relaxation time changes with energy, and not on its length. The second set of values has scattering in proportion to the density of states, which in doped crystals missed measurements by more, nearly always falling short, and sometimes had the wrong sign.", "Doping only moves the Fermi level in the static crystal's bands, which is crude at 10²¹ per cm³. Phonon drag and polarons are left out, and whether the crystal can be so doped or so heated isn't calculated.", "The remaining notes are on the crystal's structure and ground state.", "r²SCAN binds monovalent Cu in oxides too weakly against divalent Cu and the metal, by about 0.1 eV for each Cu atom in our test against measurement. So it makes Cu₂O unstable against CuO and Cu, though the real one is stable.", "r²SCAN puts Cu's and Ag's filled d levels too high, so such a compound's gap is typically 0.6 to 1.1 eV too narrow, and can close."], "caution": "Some of these results are doubtful; see the notes after them.", "structure": {"cell": {"a": 3.898, "c": 8.435}, "sites": [["La", "1a", 0, 0, 0], ["Y", "1b", 0.5, 0.5, 0.285], ["Cu", "2c", 0.5, 0, 0.6387], ["O", "2c", 0.5, 0, 0.1568], ["S", "1a", 0, 0, 0.4778], ["S", "1b", 0.5, 0.5, 0.8089]], "relaxed_in": "r²SCAN", "starting_structure": "a calculated one from the Open Quantum Materials Database"}, "values": {"net_doping_per_cm3": [1e+18, 1e+19, 1e+20, 1e+21], "seebeck_coefficient_microvolt_per_K": {"300 K": [-379, -192, -62, null], "600 K": [-476, -282, -120, null], "900 K": [-543, -347, -174, -91]}, "seebeck_coefficient_with_scattering_by_density_of_states_microvolt_per_K": {"300 K": [-329, -146, -27, null], "600 K": [-416, -222, -61, null], "900 K": [-468, -272, -95, 4]}, "seebeck_coefficient_by_axis_microvolt_per_K": {"a": {"300 K": [-381, -194, -64, null], "600 K": [-480, -286, -125, null], "900 K": [-549, -354, -181, -89]}, "c": {"300 K": [-373, -185, -49, null], "600 K": [-457, -262, -88, null], "900 K": [-507, -310, -128, -120]}}, "conductivity_over_relaxation_time_1e18_per_ohm_m_s": {"300 K": [0.069, 0.68, 5.9, null], "600 K": [0.063, 0.62, 5.5, null], "900 K": [0.057, 0.56, 5.1, 34]}, "conductivity_over_relaxation_time_by_axis_1e18_per_ohm_m_s": {"a": {"300 K": [0.084, 0.83, 7.4, null], "600 K": [0.078, 0.77, 7.1, null], "900 K": [0.072, 0.71, 6.7, 48]}, "c": {"300 K": [0.039, 0.37, 2.8, null], "600 K": [0.032, 0.31, 2.4, null], "900 K": [0.025, 0.25, 2.0, 6.4]}}, "fermi_level_above_the_conduction_band_bottom_eV": {"300 K": [-0.05, 0.02, 0.17, null], "600 K": [-0.15, -0.03, 0.15, null], "900 K": [-0.29, -0.11, 0.11, 0.47]}, "conductivity_mass_in_electron_masses": {"300 K": [0.41, 0.42, 0.48, null], "600 K": [0.45, 0.45, 0.51, null], "900 K": [0.5, 0.5, 0.55, 0.83]}, "seebeck_mass_in_electron_masses": {"300 K": [0.41, 0.42, 0.45, null], "600 K": [0.44, 0.44, 0.49, null], "900 K": [0.49, 0.49, 0.55, 1.1]}, "highest_power_factor_over_relaxation_time_1e10_W_per_m_K2_s": {"300 K": 3.4, "600 K": 13, "900 K": 28}, "doping_at_that_power_factor_per_cm3": {"300 K": 8e+20, "600 K": 1e+21, "900 K": 1e+21}, "seebeck_coefficient_at_that_power_factor_microvolt_per_K": {"300 K": -34, "600 K": -61, "900 K": -91}, "with_a_coefficient_of_at_least_100_microvolt_per_K": {"highest_power_factor_over_relaxation_time_1e10_W_per_m_K2_s": {"300 K": 2.7, "600 K": 8.0, "900 K": 24}, "doping_at_that_power_factor_per_cm3": {"300 K": 2e+19, "600 K": 2e+20, "900 K": 6e+20}, "seebeck_coefficient_at_that_power_factor_microvolt_per_K": {"300 K": -131, "600 K": -100, "900 K": -100}}, "gap_of_these_bands_eV": 2.65}, "ground_state": {"method": "r²SCAN", "program": "dft", "energy_above_hull_meV_per_atom": 29, "magnetic_order": "none"}, "notes_on_the_results": {"notes": ["HSE06's levels were calculated at every k-point. A rough fit to them, from r²SCAN's bands, served only to choose the first of those k-points.", "The bands have a gap of 2.65 eV, against a gap of 1.92 eV in r²SCAN with spin–orbit coupling. HSE06 places f bands only roughly, so these results would be unreliable if the narrow f bands of La lay near a band edge, which this calculation doesn't tell.", "Within 0.3 eV of their bottom, the conduction bands have minima at Γ (one valley).", "The sums count the calculated bands' states within 1.2 eV of the band edges, with BoltzTraP2's limit on the Fermi function's argument (fd._FD_XMAX) set to 60. For the second set, our script finds the mean squared velocity at each energy in bins of 0.005 meV, on up to eight randomly shifted k-meshes.", "BoltzTraP2 interpolated the bands from 303 k-points that symmetry leaves distinct, and misses further points near the edges by about 1 meV. The crystal's lattice planes lie up to 8.4 Å apart, so each k-point near a band edge was put on a line of 12 across the zone, at right angles to those planes. As a check, the sums were repeated with lines of half as many, and with a Fourier series that is smoother from one line to the next, each time with other random shifts. That changes the given tables of Seebeck coefficients and conductivities by 1% or less, with a coefficient's size taken as at least 86 μV/K and at most 500.", "A null Seebeck coefficient at one doping is where the Fermi level would lie over 0.5 eV beyond the gap, which wasn't calculated.", "The highest power factor is sought among the dopings of 10¹⁷ to 10²¹ per cm³ that give the coefficient the carriers' own sign, and leave the Fermi level within 0.5 eV of the gap. At 600 and 900 K it is still rising at one of those limits. At 300, 600 and 900 K its coefficient is under 100 μV/K in size, so the carriers' own conduction of heat would leave a poor thermoelectric."]}, "run_times": {"this_property": ["r²SCAN+SOC single point with band energies, 3 runs (8 atoms, 64 k-points): from 9 s (bands at 50 k-points) to 12 s (bands at 40 k-points) on 16 vCPUs, summing to 30 s.", "r²SCAN+SOC single point with band energies, 2 runs (8 atoms, 64 k-points): 16 s (bands at 10 k-points) and 24 s (bands at 23 k-points) on 4 vCPUs (AMD EPYC).", "Gaussian-process model of a hybrid's correction to the bands, 5 runs: 2 to 3 s each on 4 vCPUs (Intel Xeon), summing to 12 s.", "HSE06+SOC single point with band energies, 4 runs (8 atoms, 36 k-points, light settings): from 63 s (bands at 18 k-points) to 96 s (bands at 23 k-points) on 16 vCPUs (AMD EPYC), summing to 4.9 min.", "HSE06+SOC single point with band energies, 2 runs (8 atoms, 36 k-points, light settings): 17 min (bands at 143 k-points) and 23 min (bands at 180 k-points) on 16 vCPUs (Intel Xeon).", "BoltzTraP2, band interpolation and Boltzmann transport, 3 runs (8 atoms, 14 bands): from 26 s (303 irreducible k-points) to 28 s (227 irreducible k-points) on 4 vCPUs (AMD EPYC), summing to 80 s.", "BoltzTraP2, band interpolation and search for valleys (8 atoms, 14 bands, 123 irreducible k-points): 4 s on 4 vCPUs (AMD EPYC).", "Together these used 12 vCPU-hours."]}}